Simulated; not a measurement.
{"formula": "Sr2ScIrO6", "space_group": "C2/m", "property": "orbital make-up of the electronic states", "method": {"name": "r²SCAN, with Löwdin's projections of the states", "program": "our DFT code", "known_error": "In our tests on 61 crystals, our DFT code and VASP agreed within 0.05 eV on a centre and 1 point on a share nine times in ten, but another choice of orbitals often changes a share by 10 to 60% of itself, and typically moves a centre by 0.1 eV, or by 0.3 for an early metal's d and 0.7 for a metal's p."}, "notes": ["Our DFT code projects the states on free atoms' orbitals, made orthogonal by Löwdin's method, and our own script averages over energy, so counts and shares are approximate.", "A shell's centre is the mean energy of the middle 80% of its filled states, over all its element's atoms, and its marks are the means around their 10% and 90% points. Its count includes its share of the bonds, so a formally empty shell has one too.", "What a shell has below the lowest energy that is counted, as in the 2s bands of N, O and F, is left out, so its count can be short.", "Energies are from the Fermi level, and states are counted down to −12 eV. A shell may have gaps between its marks, so its centre is a mean and needn't be a level. Weight in a distant band can pull a mark far out, and the centre too.", "Densities of states are of both spins, and are converged to about 5%, except beside narrow peaks and in dips. Those at the Fermi level are averaged over about 0.1 eV, so beside a steep edge they take in its tail.", "The rest of the states lies in shells that aren't named, such as most elements' outer s, or in no orbital, as between the atoms. Most metals' empty p shells aren't projected on, so their neighbours' counts and shares take in part of that weight.", "The empty d shell of Sr is projected on for the shares, and not for the counts.", "The d shells of Sr and Sc are wide enough to take in part of the neighbours' states, so their weight in the filled states and at the Fermi level can be too high.", "These states are calculated without spin–orbit coupling, which would split Ir 5d.", "The remaining notes are on the crystal's structure and ground state.", "Without a U, r²SCAN can turn an insulating oxide or halide with moments into a metal.", "The magnetic orders were compared without spin–orbit coupling, which is strong on Ir, and can change which is lowest.", "r²SCAN can give a metal moments that are too large, or that the real one lacks, and can choose the wrong order."], "caution": "The crystal's structure or ground state is in some doubt; see the notes after the results.", "structure": {"cell": {"a": 9.757, "b": 5.629, "c": 5.68, "beta": 125.43}, "sites": [["Sr", "4i", 0.2491, 0, 0.746], ["Sc", "2a", 0, 0, 0], ["Ir", "2d", 0, 0.5, 0.5], ["O", "4i", 0.2573, 0, 0.2042], ["O", "8j", 0.0279, 0.2563, 0.2854]], "relaxed_in": "r²SCAN", "starting_structure": "a calculated one from the Materials Project"}, "values": {"filled_shells": {"Sc 3d": {"electrons_per_atom": 1.3, "centre_eV": -4.15, "lower_mark_eV": -6.7, "upper_mark_eV": -1.7}, "Ir 5d": {"electrons_per_atom": 6.3, "centre_eV": -4.8, "lower_mark_eV": -6.9, "upper_mark_eV": -0.5}, "O 2p": {"electrons_per_atom": 5.1, "centre_eV": -3.74, "lower_mark_eV": -6.5, "upper_mark_eV": -1.8}}, "states_at_the_fermi_level_per_eV_per_atom": 0.29, "mean_states_per_eV_per_atom_in_ranges_from_the_fermi_level": {"−1.5 to 0 eV": 0.26, "−0.3 to 0 eV": 0.21, "0 to 0.3 eV": 0.33, "0 to 1.5 eV": 0.13}, "shares_at_the_fermi_level_percent": {"Ir 5d": 55, "O 2p": 37, "Sr 4d": 3, "Sc 3d": 3, "the rest": 3}, "states_at_the_fermi_level_per_eV_per_atom_of_its_element": {"Sr 4d": 0.044, "Sc 3d": 0.081, "Ir 5d": 1.56, "O 2p": 0.17}}, "ground_state": {"method": "r²SCAN", "program": "our DFT code", "energy_above_hull_meV_per_atom": 0, "magnetic_order": "ferromagnetic"}, "notes_on_the_results": {"notes": ["Within 1.5 eV of the Fermi level the density of states, per eV and atom and averaged over about 0.1 eV, is highest (0.39) at −0.75 eV. It stays above half of that from −1.18 to −0.33 eV. Within 1.5 eV of the Fermi level it is lowest (0.000) at the upper end of that range.", "The remaining notes are on the crystal's structure and ground state.", "By the formula's charges, its Ir has four 5d electrons, and in an octahedron spin–orbit coupling usually leaves such an ion with no moment (J = 0). So the real crystal may well have no moments on Ir, and no order of them. In our tests K₂OsBr₆ and Ba₂YIrO₆ kept their moments even with the coupling, though both are really non-magnetic (Warzanowski et al., doi:10.1103/PhysRevB.108.125120, 2023; and Hammerath et al., arXiv:1707.06027, 2017)."]}, "run_times": {"this_property": ["Our DFT code, r²SCAN single point with density of states, 2 runs (10 atoms, 8×8×8 k-mesh, 14×14×14 k-mesh for the density of states, spin-polarised): 54 to 71 s each on 16 vCPUs (AMD EPYC).", "Of these, the runs added for the analysis of the shells (methods run: r²SCAN) used 19 vCPU-minutes.", "Of these, the runs added for the analysis of the Fermi level (methods run: r²SCAN) used 14 vCPU-minutes.", "A calculation may also rest on runs that weren't added for it."]}}